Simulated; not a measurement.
{"property": "core-level binding energies and their shifts (XPS)", "surface": "bare W(110)", "species": "CF2 (difluorocarbene), after a reaction on the surface. It is split into CF (bonded to the surface's W) and F (bonded to the surface's W). Within the adsorbate 1 C–F bond opened.", "structure_from": "r²SCAN+rVV10 in our DFT code relaxed it, after a search with a learned potential. That search was for the whole adsorbate and met this product on the way, so other products may lie lower, and the barrier to it wasn't calculated. In that functional it lies at -5.37 eV from the clean slab and the free adsorbate.", "series": ["Core levels of the products of the adsorption of CFx on bare W(110), changing the number of F", "Core levels of the products of the adsorption of CF2 on the close-packed faces of bare metals, changing the metal", "Core levels of the products of the adsorption of CF2 on the metals, nitrides and oxides that meet in selective deposition, changing the surface"], "slab": "The slab was cut from the bulk crystal, with 4 atomic layers. The lowest 2 are held at the bulk's places. Here its cell has 64 W, C and 2 F in all, on 1.13 nm², which makes 0.88 of the added species per nm².", "definition": "A binding energy is the energy that takes one electron out of that atom's core shell, with the other electrons relaxed and the nuclei held, as in the main line of an X-ray photoelectron spectrum (XPS). It counts from the Fermi level. For a shift from a gas, the clean face's work function is added. A shift is this line less the other, so that a positive one is a higher binding energy. Its initial-state part is the change in the depth of the shell's Kohn–Sham level without a hole, and its final-state part is the rest, which is negative where the hole is better screened. Satellites, multiplets and vibrations are left out.", "method": "Plane-wave PAW DFT in VASP 6.6.1, in r²SCAN, RPBE and PBEsol, all on that one structure, with a cutoff of 450 eV, real-space projectors, Gaussian smearing of 0.15 eV, a Γ-centred 3×3 mesh, and the Coulomb kernel cut off across the vacuum. The PAW files are W_sv_GW, C and F. Each energy is the difference of two self-consistent total energies, with and without the hole (ΔSCF). The hole is spherical and has no spin, and the rest of the core is frozen. The runs have no spin. The electron goes to the Fermi level. Our own classical correction, for a charge and its mirror image with the calculated dipole, takes out the repulsion of the hole's periodic images. Charges are Bader's, from critic2, and count the hole's own. They're only a rough guide to a shift, since a hole makes its atom's basin swell, and the border between two atoms of one element moves easily. So a species' gain of Bader electrons overstates what the hole draws from the slab, most of all where its atom is bonded to the surface. A bond here is a distance within about 0.4 Å of the sum of two covalent radii.", "scale": "The calculation gives only differences, so each functional is made to match one measured line of each element, which no shift depends on: F 1s at 694.31 eV in HF gas (as given by Beach, 1985); C 1s at 290.84 eV in CH4 gas (as given by Wang and Chong, 2025); W 4f7/2 at 31.4 eV from the Fermi level in tungsten (as given by the X-Ray Data Booklet).", "known_errors": "Our lab check was on faces of metals, clean and with atoms or small molecules. r²SCAN missed 19 measured shifts of the substrate's own top atoms by 0.07 eV on average, or 20% of their mean size (RPBE by 0.06 eV and PBEsol by 0.06 eV), and by 0.1 at most, and had the right sign in 15 of the 15 of 0.2 eV or more. It missed 34 binding energies by 0.20 eV on average, or 0.05% (RPBE by 0.26 eV and PBEsol by 0.27 eV), and by 0.7 at most. In a change of those from one species or surface to another it missed by 0.29 eV, or 23% of the changes' mean size. That met our own marks. It had no case like this one, with such a species on this sort of substrate, so these values' errors may be larger. On the molecules by which we chose the PAW files, r²SCAN's shifts differed on average from those of all-electron PySCF, whose whole core relaxes, by 0.03 eV for F (3%; 8 molecules; 0.01 eV in the final-state part alone), 0.05 eV for C (1%; 10 molecules; 0.03 eV in the final-state part alone) and 0.07 eV for W (1%; 4 molecules; 0.03 eV in the final-state part alone). In tests on Al, Cu or Ru, a line moved by 0.02 eV on average and 0.07 at most with the holes twice as far apart, at the same coverage (6 holes, in PBEsol); by 0.01 eV on average and 0.02 at most with a finer k-mesh (6 holes, in PBEsol); by 0.04 eV on average and 0.14 at most with a cutoff of 600 eV and exact projectors (6 holes, in r²SCAN). At the top of a tall species the holes' distance moved one by 0.11 eV. No thicker slab of a metal was tested. No shift of a surface species from a free molecule was checked against measurements, and such a one also has the error of the face's vacuum level. The lines are for this coverage, and include the field of the species in the other cells. In three PBEsol tests outside metals, a quarter of the coverage moved a line by 0.14 to 0.37 eV, or 14 to 27% of the species' change to the vacuum level. A line also depends on its structure: bonds 0.02 Å shorter moved one molecule's Hf 4f by 0.22 eV.", "substrate": {"about": "Its own lines are of a hole in a supercell of 64 atoms of the bulk crystal, at the slab's calculated lattice. The scales' crystals have lattices of their own, so even a pure metal's line can differ a little from the one that sets its scale.", "binding_energy_eV": {"W 4f7/2": {"r²SCAN": 31.39, "RPBE": 31.39, "PBEsol": 31.39}}, "clean_face's_work_function_eV": {"r²SCAN": 4.92, "RPBE": 4.68, "PBEsol": 4.92}, "work_function_with_the_species_in_r²SCAN_eV": 5.09}, "lines": [{"line": "F 1s", "atom": "F1", "which_is": "F, bonded to 3 W of the surface", "atoms_like_it_with_itself": 1, "bond_lengths_ang": {"surface W": [2.11, 2.3, 2.34]}, "height_over_the_clean_face's_outermost_heavy_atom_ang": 1.5, "binding_energy_eV": {"r²SCAN": 684.87, "RPBE": 684.84, "PBEsol": 684.96}, "shifts": [{"from": "free CF2's F bonded to C", "eV": {"r²SCAN": -5.7, "RPBE": -5.82, "PBEsol": -5.66}, "initial-state_part_in_r²SCAN_eV": -1.13, "final-state_part_in_r²SCAN_eV": -4.57}], "in_r²SCAN": {"bader_charge_without_and_with_the_hole_e": [-0.75, -0.09], "species'_gain_of_bader_electrons_with_the_hole": 0.37, "correction_for_the_hole's_images_already_included_eV": 0.0}}, {"line": "C 1s", "atom": "C2", "which_is": "C in CF, bonded to F, and to 4 W of the surface", "atoms_like_it_with_itself": 1, "bond_lengths_ang": {"F": [1.36], "surface W": [2.09, 2.1, 2.45, 2.51]}, "height_over_the_clean_face's_outermost_heavy_atom_ang": 1.3, "binding_energy_eV": {"r²SCAN": 284.52, "RPBE": 284.59, "PBEsol": 284.82}, "shifts": [{"from": "free CF2's C bonded to 2 F", "eV": {"r²SCAN": -8.76, "RPBE": -8.6, "PBEsol": -8.38}, "initial-state_part_in_r²SCAN_eV": -2.73, "final-state_part_in_r²SCAN_eV": -6.03}], "in_r²SCAN": {"bader_charge_without_and_with_the_hole_e": [-0.4, -0.73], "species'_gain_of_bader_electrons_with_the_hole": 1.07, "correction_for_the_hole's_images_already_included_eV": 0.0}}, {"line": "F 1s", "atom": "F3", "which_is": "F in CF, bonded to C", "atoms_like_it_with_itself": 1, "bond_lengths_ang": {"C": [1.36]}, "height_over_the_clean_face's_outermost_heavy_atom_ang": 2.6, "binding_energy_eV": {"r²SCAN": 685.1, "RPBE": 685.16, "PBEsol": 685.22}, "shifts": [{"from": "free CF2's F bonded to C", "eV": {"r²SCAN": -5.47, "RPBE": -5.5, "PBEsol": -5.39}, "initial-state_part_in_r²SCAN_eV": -1.62, "final-state_part_in_r²SCAN_eV": -3.85}], "in_r²SCAN": {"bader_charge_without_and_with_the_hole_e": [-0.66, 0.0], "species'_gain_of_bader_electrons_with_the_hole": 0.78, "correction_for_the_hole's_images_already_included_eV": -0.02}}, {"line": "W 4f7/2", "atom": "W4", "which_is": "surface W bonded to 10 W, and to F and C of the species", "atoms_like_it_with_itself": 1, "bond_lengths_ang": {"W": "2.68 to 3.23", "species F": [2.34], "species C": [2.45]}, "height_over_the_clean_face's_outermost_heavy_atom_ang": 0.1, "binding_energy_eV": {"r²SCAN": 31.5, "RPBE": 31.49, "PBEsol": 31.51}, "shifts": [{"from": "the substrate's own line", "eV": {"r²SCAN": 0.11, "RPBE": 0.1, "PBEsol": 0.12}, "initial-state_part_in_r²SCAN_eV": 0.34, "final-state_part_in_r²SCAN_eV": -0.23}], "in_r²SCAN": {"bader_charge_without_and_with_the_hole_e": [0.35, -0.18], "correction_for_the_hole's_images_already_included_eV": 0.0}}, {"line": "W 4f7/2", "atom": "W5", "which_is": "surface W bonded to 10 W, and to F of the species", "atoms_like_it_with_itself": 2, "bond_lengths_ang": {"W": "2.67 to 3.20", "species F": [2.11]}, "height_over_the_clean_face's_outermost_heavy_atom_ang": 0.0, "binding_energy_eV": {"r²SCAN": 31.37, "RPBE": 31.37, "PBEsol": 31.38}, "shifts": [{"from": "the substrate's own line", "eV": {"r²SCAN": -0.02, "RPBE": -0.02, "PBEsol": -0.01}, "initial-state_part_in_r²SCAN_eV": 0.14, "final-state_part_in_r²SCAN_eV": -0.16}], "in_r²SCAN": {"bader_charge_without_and_with_the_hole_e": [0.21, -0.35], "correction_for_the_hole's_images_already_included_eV": 0.0}}, {"line": "W 4f7/2", "atom": "W6", "which_is": "surface W bonded to 10 W, and to C of the species", "atoms_like_it_with_itself": 3, "bond_lengths_ang": {"W": "2.68 to 3.31", "species C": [2.1]}, "height_over_the_clean_face's_outermost_heavy_atom_ang": 0.0, "binding_energy_eV": {"r²SCAN": 31.18, "RPBE": 31.18, "PBEsol": 31.18}, "shifts": [{"from": "the substrate's own line", "eV": {"r²SCAN": -0.21, "RPBE": -0.21, "PBEsol": -0.21}, "initial-state_part_in_r²SCAN_eV": -0.12, "final-state_part_in_r²SCAN_eV": -0.09}], "in_r²SCAN": {"bader_charge_without_and_with_the_hole_e": [0.27, -0.33], "range_of_the_like_atoms'_initial-state_shifts_from_this_one_eV": [-0.02, 0.21], "correction_for_the_hole's_images_already_included_eV": 0.0}}], "agreement_of_the_functionals": {"shifts_whose_sign_they_agree_on": 5, "shifts_whose_sign_they_disagree_on": 0, "other_shifts_within_0.1_eV_of_zero_in_one_or_more": 1, "their_mean_span": "0.12 eV, or 3% of the shifts' mean size"}, "clean_face's_top_atoms'_binding_energies_in_r²SCAN_eV": ["W bonded to 10 W, 0.0 Å deep: 31.16", "W bonded to 14 W, 2.2 Å deep: 31.40"], "structure": {"about": "In Å, with z along the outward normal. The atoms with lines are numbered, and the rest of the species and the slab's nearest atoms follow.", "cell_ang": [[10.951, 0.0, 0.0], [-3.65, 10.325, 0.0], [0.0, 0.0, 20.0]], "atoms": ["F1 0.00 0.00 0.00", "C2 1.53 -3.03 -0.21", "F3 1.53 -3.04 1.15", "W4 -0.25 -1.84 -1.41", "W5 -1.25 0.83 -1.49", "W6 0.58 -4.39 -1.49", "W 2.53 -1.72 -1.49", "W 1.57 0.83 -1.47", "W 3.30 -4.32 -1.44", "W -2.10 -0.48 -3.65", "W -0.30 2.11 -3.65", "W -2.10 3.38 -1.50", "W -3.93 0.81 -1.51", "W -0.32 -5.66 -3.70", "W -2.14 -4.34 -1.50", "W -1.21 -3.07 -3.66", "W 1.52 -3.05 -3.67", "W 0.63 -0.47 -3.63", "W -3.02 -1.77 -1.51", "W -1.20 -6.92 -1.52", "W -3.03 2.10 -3.67", "W 2.42 -5.63 -3.66", "W 0.60 3.44 -1.51"]}, "run_times": ["the ground state of a slab in VASP, in PBEsol and then RPBE and then r²SCAN (67 atoms): 3,434 s on 16 vCPUs (AMD EPYC).", "a core hole of a slab in VASP, in PBEsol and then RPBE and then r²SCAN, 6 runs (67 atoms): 3,286 to 8,093 s each on 16 vCPUs (AMD EPYC, Intel Xeon)."]}